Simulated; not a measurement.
{"formula": "MgFe2O4", "space_group": "Imma", "property": "the elastic constants, and the bulk, shear and Young's moduli", "method": {"name": "small strains, starting from the crystal as relaxed in rVV10", "program": "VASP 6.6.1", "run_in": "rVV10", "as_run": ["VASP strained the relaxed crystal, in rVV10."], "by_quantity": ["elastic constant C₁₁, elastic constant C₁₂, elastic constant C₁₃, elastic constant C₃₃, elastic constant C₄₄, elastic constant C₆₆: rVV10; in the model cell's axes, which needn't be the real crystal's"], "in_general": "The cell is strained slightly along each independent direction, its atoms are relaxed, and the elastic constants are read from the stresses, in the ground state's own method and magnetic order. The moduli are Hill's means for a dense polycrystal at 0 K. They say how a perfect crystal gives at first, and nothing of when it yields or breaks. Our DFT code, VASP or ABINIT gives the forces and stresses, and our own scripts fit the constants to them. Outside our DFT code they also relax the atoms, and they correct VASP's stress for its cutoff.", "caveats": ["The ground state's runs didn't search the filling of the open d or f shell, so a state of lower energy, perhaps with a gap, may have been missed.", "The real crystal is a cubic spinel that is mostly inverse, with Mg and Fe mixed on the octahedral sites. This is an ordered model of the wholly inverse one, in Imma, whose a and b axes lie at 45° to the cube's."]}, "notes": ["VASP strained the relaxed crystal, in rVV10."], "structure": {"cell": {"a": 5.927, "b": 6.017, "c": 8.34}, "sites": [["Mg", "4a", 0, 0, 0], ["Fe", "4c", 0.25, 0.25, 0.25], ["Fe", "4e", 0, 0.25, 0.6216], ["O", "8h", 0, 0.0108, 0.2509], ["O", "8i", 0.2407, 0.25, 0.0144]], "relaxed_in": "rVV10", "starting_structure": "a guess, made by putting its elements into the structure of NiFe2O4 from the Materials Project"}, "values": {"bulk_modulus_in_GPa": 154, "shear_modulus_in_GPa": 67, "Young's_modulus_in_GPa": 176}, "notes_on_the_results": {"notes": ["Elastic constants in GPa (atoms relaxed under strains of about 2%, x along a and y in the plane of a and b): C₁₁ = 242, C₁₂ = 98.5, C₁₃ = 102, C₂₂ = 267, C₂₃ = 136, C₃₃ = 211, C₄₄ = 85.8, C₅₅ = 83.5, C₆₆ = 50.7.", "A polycrystal, by Hill's mean: bulk modulus 154 GPa, shear modulus 67.3 GPa, Young's modulus 176 GPa, Poisson's ratio 0.31."]}, "run_times": {"this_calculation": ["The learned potential PET-OMat, finite-difference Hessian to precondition DFT's relaxation, 7 runs (14 atoms): 11 to 14 s each on 4 vCPUs (AMD EPYC), summing to 91 s.", "VASP, rVV10 relaxation in a fixed cell for the elastic constants, 7 runs (14 atoms, 10×10×10 k-mesh, spin-polarised): from 43 min (3 steps) to 2.3 h (6 steps) on 16 vCPUs, summing to 11 h.", "Together these used 178 vCPU-hours."]}}